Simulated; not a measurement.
{"reaction": "SiH2(NHtBu)2 + NH3 → SiH2(NH2)(NHtBu) + tBuNH2", "what": "Exchange of NHtBu in bis(tert-butylamino)silane (BTBAS) with NH3, in the gas", "ligands": {"NHtBu": "tert-butylamido", "NH2": "amido"}, "about": "Each species is calculated as one uncharged molecule in vacuum, in its lowest form found, whatever its form in a real solid, liquid or vapour. Molecules are chosen to fill series, and some have never been made.", "series": ["Exchange of X in SiH2X2 with NH3, in the gas", "Exchange of NHtBu in SiH2(NHtBu)2 with a co-reactant, in the gas"], "method": {"program": "The DFT code, in Gaussian basis sets, with all electrons and scalar relativity (X2C).", "structures": "Shapes, conformers and spins were searched with the learned potential OrbMol-v2. The lowest few of each spin were then relaxed in PBE0-D3(BJ), which also gave the harmonic vibrations. That used x2c-TZVPPall on C and H, and the energies' basis on other atoms.", "energies": "Single points on those structures, each with a search for lower electronic states, in x2c-TZVPPall (quadruple zeta from K on) with added diffuse functions, and with no counterpoise correction. Open shells are unrestricted, and so is a singlet where that lowers it. Each species has the spin that is lowest in ωB97M-V, which is the main method. ωB97M(2) is a double hybrid.", "CCSD(T)": "On restricted Hartree–Fock orbitals, in x2c-TZVPPall, plus MP2's change on going to x2c-QZVPPall with added diffuse functions. Hf to Hg instead have cc-pwCVTZ-PP and cc-pwCVQZ-PP, with core potentials. The valence is correlated, with any shells just under it, and the rest is frozen. It isn't extrapolated to a complete basis.", "thermal_terms": "An ideal gas at 1 bar, of rigid rotors with PBE0-D3(BJ)'s unscaled harmonic vibrations. The entropy of modes under about 100 cm⁻¹ is damped by Grimme's formula. Only one conformer counts, so entropies and free energies of floppy molecules are rough. All the methods share these terms, and the spin–orbit shift.", "charges_and_bond_orders": "Intrinsic charges and spin populations come from the DFT code's own form of intrinsic atomic orbitals, and bond orders are Wiberg–Mayer indices in similar orbitals.", "spin_orbit_coupling": "Only degenerate radicals' first-order lowering is counted, from their PBE0 orbitals, or for a free atom from the DFT code's built-in PBE atom."}, "check_against_measurements": "This reaction counts as unchecked, as the check had too few cases like it. On 30 measured exchange enthalpies (nearly all the mean, per ligand, of replacing all of a centre's halides, methyls or hydrides with HF or water), ωB97M-V is off by a mean of 5 kJ/mol (11%), and passes the marks that were set beforehand.", "check_of_the_search": "Of 139 random reactions that were searched again, with 2.5 times the effort and other random starts, 0 of 263 species and 2 of 32 saddles came out over 4 kJ/mol lower. The largest fall in a barrier was 41 kJ/mol (13%). The reaction enthalpies moved by a mean of 0.1 kJ/mol (0.04%). That leaves out 1 whose repeat hadn't ended.", "products_less_reactants": {"enthalpy_at_298_K_kJ_per_mol": {"ωB97M-V": 3.5, "PBE0-D3(BJ)": 3.1, "r²SCAN-D4": 1.7, "ωB97M(2)": 2.6, "CCSD(T)": 3.0}, "agreement": "The 5 values leave its sign open, as at least one is within 4 kJ/mol of zero. They span 2 kJ/mol.", "its_parts_kJ_per_mol": {"ωB97M-V electronic energy": 3.3, "spin–orbit shift": 0.0, "PBE0-D3(BJ) zero-point energy": 3.2, "heating to 298 K": -3.0}, "PBE0-D3(BJ)_entropy_at_298_K_J_per_mol_K": 37, "ωB97M-V_Gibbs_energy_at_1_bar_kJ_per_mol": {"298 K": -7, "500 K": -17, "700 K": -27}, "D3(BJ)_dispersion's_part_of_PBE0's_value_kJ_per_mol": 11.5}, "barrier": {"path": "One step, in the reactant's spin, in which one molecule of the co-reactant binds to the centre, and passes a hydrogen to the leaving ligand's donor atom. No other mechanism was searched, and one may be faster. Any complex of the two reactants isn't calculated here. Where a Lewis acid meets a base such as NH3 or H2O, the barrier from their complex can be higher by 100 kJ/mol or more.", "search": "It's the lowest found in 40 tries with the learned potential OrbMol-v2, refined in PBE0-D3(BJ). Only the potential's own saddle, which lies close by, was followed downhill to both sides.", "check_against_measurements": "This kind of step is unchecked, as the check had no such case. A check on 9 measured activation energies (of β-hydride elimination from alkyls of B, Al and Ga, and of the decay of SiH4, Si2H6 and GeH4) missed its marks, as only 5 gave a saddle in PBE0. With ωB97M-V added for such saddles, 9 of the same cases give one, and ωB97M-V is off by a mean of 10 kJ/mol (6.3%), and most on Si2H6, whose saddle lies under its products. Its changes between like molecules are 83% off, and too few are clear for a verdict.", "from_the_separate_reactants_to_the_saddle_without_tunnelling": {"enthalpy_at_298_K_kJ_per_mol": {"ωB97M-V": 113.1, "PBE0-D3(BJ)": 97.9, "r²SCAN-D4": 98.3, "ωB97M(2)": 114.4, "CCSD(T)": 113.8}, "agreement": "The 5 values agree on its sign. They span 17 kJ/mol, or 15% of ωB97M-V's.", "its_parts_kJ_per_mol": {"ωB97M-V electronic energy": 118.2, "spin–orbit shift": 0.0, "PBE0-D3(BJ) zero-point energy": 0.8, "heating to 298 K": -5.9}, "PBE0-D3(BJ)_entropy_at_298_K_J_per_mol_K": -166, "ωB97M-V_Gibbs_energy_at_1_bar_kJ_per_mol": {"298 K": 162, "500 K": 196, "700 K": 230}, "D3(BJ)_dispersion's_part_of_PBE0's_value_kJ_per_mol": -9.4}, "saddle_in_PBE0-D3(BJ)": {"imaginary_wavenumber_cm⁻¹": 1290, "breaking": [{"bond": "N–H", "length_Å": 1.345, "order": 0.39}, {"bond": "Si–N", "length_Å": 1.893, "order": 0.58}], "forming": [{"bond": "N–H", "length_Å": 1.243, "order": 0.47}, {"bond": "Si–N", "length_Å": 2.026, "order": 0.42}], "moving_hydrogen's_intrinsic_charge_e": 0.31, "centre's_intrinsic_charge_e": 1.04, "atoms_Å": "Si 0.000 0.000 0.000; H -0.201 -1.342 -0.635; H -0.480 0.826 -1.184; C -1.320 3.100 0.452; C -1.977 1.841 1.016; C -3.114 1.395 0.097; C -2.544 2.156 2.395; N -0.980 0.781 1.182; H -2.052 3.904 0.345; H -0.527 3.442 1.120; H -0.885 2.901 -0.528; H -3.598 0.504 0.502; H -3.867 2.180 -0.007; H -2.729 1.154 -0.894; H -3.290 2.950 2.335; H -1.751 2.483 3.072; H -3.026 1.274 2.825; H -1.027 0.342 2.086; C 2.324 -0.601 -2.227; C 2.594 0.633 -1.379; C 2.195 1.893 -2.141; C 4.071 0.698 -1.008; N 1.812 0.532 -0.133; H 2.575 -1.512 -1.680; H 1.274 -0.655 -2.517; H 2.929 -0.570 -3.134; H 1.136 1.871 -2.394; H 2.386 2.785 -1.539; H 2.775 1.982 -3.062; H 4.371 -0.200 -0.464; H 4.275 1.565 -0.375; H 4.690 0.783 -1.903; H 1.904 1.399 0.390; N 0.968 -1.018 1.460; H 1.883 -0.383 0.706; H 0.972 -0.727 2.429; H 0.849 -2.020 1.422"}}, "rates": {"method": "Transition-state theory for this one path, with no tunnelling or recrossing, for a free precursor molecule in 100 Pa of the co-reactant. It's capped where the step or its reverse would outrun the collisions of hard spheres 5 Å across. Where the two bind by over about 90 kJ/mol, most of the precursor can be held as their complex, and reacts more slowly than this. It's the forward rate alone, in the high-pressure limit, so a small molecule at a reactor's pressure can be far slower, and a surface far faster. The rates aren't checked against measurements, and an error of 10 kJ/mol changes one 8-fold at 300 °C. The methods share their entropies, whose error can be tenfold too, and isn't in the spread.", "200 °C": {"log10_of_the_rate_per_s": {"ωB97M-V": -11.2, "PBE0-D3(BJ)": -9.5, "r²SCAN-D4": -9.5, "ωB97M(2)": -11.3, "CCSD(T)": -11.3}, "spread_across_methods_in_powers_of_ten": 1.8, "in_ωB97M-V": {"set_by": "the saddle", "ΔH_kJ_per_mol": 113, "log10_of_the_prefactor_of_exp(−ΔH/RT)_per_s": 1.3}}, "300 °C": {"log10_of_the_rate_per_s": {"ωB97M-V": -8.9, "PBE0-D3(BJ)": -7.5, "r²SCAN-D4": -7.6, "ωB97M(2)": -9.0, "CCSD(T)": -9.0}, "spread_across_methods_in_powers_of_ten": 1.5, "in_ωB97M-V": {"set_by": "the saddle", "ΔH_kJ_per_mol": 113, "log10_of_the_prefactor_of_exp(−ΔH/RT)_per_s": 1.4}}, "400 °C": {"log10_of_the_rate_per_s": {"ωB97M-V": -7.3, "PBE0-D3(BJ)": -6.1, "r²SCAN-D4": -6.2, "ωB97M(2)": -7.4, "CCSD(T)": -7.4}, "spread_across_methods_in_powers_of_ten": 1.3, "in_ωB97M-V": {"set_by": "the saddle", "ΔH_kJ_per_mol": 114, "log10_of_the_prefactor_of_exp(−ΔH/RT)_per_s": 1.5}}}, "species": [{"species": "SiH2(NHtBu)2", "name": "bis(tert-butylamino)silane (BTBAS)", "formula": "C8H22N2Si", "spin": "singlet", "starts_relaxed": {"by the learned potential": 32, "by DFT, until clearly higher": 2}, "in_PBE0-D3(BJ)": {"bonds_to_the_centre": [{"ligand": "H", "count": 2, "distances_Å": {"Si–H": 1.486}, "bond_order": 0.91, "relaxed_force_constant_N_per_m": 277, "ligand's_intrinsic_charge_e": -0.16}, {"ligand": "NHtBu", "count": 2, "distances_Å": {"Si–N": 1.719}, "bond_order": 0.87, "relaxed_force_constant_N_per_m": 406, "ligand's_intrinsic_charge_e": -0.35}], "angles_degrees": {"H–Si–H": [111], "H–Si–N": [102, 112, 113], "N–Si–N": [118]}, "centre's_charge_e": {"intrinsic": 1.02, "Bader": 2.96}, "dipole_moment_D": 1.22, "highest_filled_level_eV": -6.43, "orbital_gap_eV": 6.19, "zero_point_energy_kJ_per_mol": 774.4, "entropy_at_298_K_J_per_mol_K": 502, "strongest_harmonic_infrared_bands_[cm⁻¹,km/mol]": [[927, 238], [938, 153], [1271, 189], [2184, 141], [3126, 131]], "atoms_Å": "Si 0.000 0.000 0.000; H 0.107 -1.473 -0.159; H -1.051 0.551 -0.901; C -0.699 2.568 1.665; C -0.980 1.265 2.402; C -2.491 1.071 2.527; C -0.355 1.324 3.794; N -0.390 0.149 1.667; H -1.132 3.407 2.212; H 0.373 2.738 1.564; H -1.143 2.560 0.667; H -2.715 0.136 3.046; H -2.953 1.887 3.088; H -2.950 1.026 1.538; H -0.786 2.135 4.385; H 0.722 1.480 3.722; H -0.527 0.388 4.332; H -0.504 -0.728 2.154; C 3.082 1.693 1.004; C 2.790 0.685 -0.109; C 3.035 -0.725 0.413; C 3.710 0.954 -1.295; N 1.407 0.799 -0.563; H 2.889 2.712 0.659; H 2.442 1.496 1.866; H 4.124 1.637 1.327; H 2.395 -0.942 1.272; H 2.834 -1.466 -0.361; H 4.072 -0.831 0.736; H 3.537 1.956 -1.696; H 3.524 0.232 -2.092; H 4.759 0.889 -1.001; H 1.250 1.619 -1.127"}}, {"species": "NH3", "name": "ammonia", "formula": "H3N", "smiles": "N", "spin": "singlet"}, {"species": "SiH2(NH2)(NHtBu)", "name": "amino(tert-butylamino)silane", "formula": "C4H14N2Si", "spin": "singlet", "starts_relaxed": {"by the learned potential": 32, "by DFT, until clearly higher": 3}, "in_PBE0-D3(BJ)": {"bonds_to_the_centre": [{"ligand": "H", "count": 2, "distances_Å": {"Si–H": 1.487}, "bond_order": 0.89, "relaxed_force_constant_N_per_m": 275, "ligand's_intrinsic_charge_e": -0.17}, {"ligand": "NH2", "count": 1, "distances_Å": {"Si–N": 1.721}, "bond_order": 0.86, "relaxed_force_constant_N_per_m": 377, "ligand's_intrinsic_charge_e": -0.38}, {"ligand": "NHtBu", "count": 1, "distances_Å": {"Si–N": 1.708}, "bond_order": 0.92, "relaxed_force_constant_N_per_m": 442, "ligand's_intrinsic_charge_e": -0.34}], "angles_degrees": {"H–Si–H": [109], "H–Si–N": [102, 103, 114, 115], "N–Si–N": [113]}, "centre's_charge_e": {"intrinsic": 1.06, "Bader": 2.96}, "dipole_moment_D": 1.07, "highest_filled_level_eV": -6.68, "orbital_gap_eV": 6.43, "zero_point_energy_kJ_per_mol": 478.1, "entropy_at_298_K_J_per_mol_K": 407, "strongest_harmonic_infrared_bands_[cm⁻¹,km/mol]": [[391, 113], [958, 205], [962, 112], [2179, 185], [2202, 126]], "atoms_Å": "Si 0.000 0.000 0.000; H -1.135 0.861 0.428; H 1.259 0.496 0.626; N -0.059 0.112 -1.717; H -0.455 0.931 -2.147; H 0.665 -0.287 -2.291; C -1.163 -3.553 1.525; C -1.064 -2.653 0.299; C -0.641 -3.481 -0.915; C -2.419 -2.011 0.029; N -0.081 -1.608 0.571; H -0.194 -4.010 1.748; H -1.880 -4.359 1.361; H -1.478 -2.978 2.397; H 0.340 -3.932 -0.746; H -1.355 -4.283 -1.116; H -0.577 -2.844 -1.798; H -2.745 -1.420 0.886; H -3.168 -2.780 -0.167; H -2.374 -1.358 -0.846; H 0.737 -1.949 1.050"}}, {"species": "tBuNH2", "name": "tert-butylamine", "formula": "C4H11N", "smiles": "CC(C)(C)N", "spin": "singlet"}], "run_times": ["search over shapes, conformers and spins, with the learned potential OrbMol-v2, 4 runs (4 to 33 atoms): 11 to 97 s each on 4 vCPUs (AMD EPYC, Intel Xeon).", "PBE0-D3(BJ) relaxations and vibrations, in the DFT code (33 atoms): 94 s on 16 vCPUs (AMD EPYC).", "single points in four functionals, with PBE0's charges and bond orders, in the DFT code, 2 runs (33 to 37 atoms): 84 to 131 s each on 16 vCPUs (AMD EPYC).", "PBE0-D3(BJ) relaxations and vibrations, in the DFT code, 2 runs (4 to 16 atoms): 7 to 31 s each on 4 vCPUs (AMD EPYC).", "single points in four functionals, with PBE0's charges and bond orders, in the DFT code, 2 runs (4 to 16 atoms): 15 to 60 s each on 4 vCPUs (AMD EPYC).", "PBE0-D3(BJ) relaxations and vibrations, in the DFT code (21 atoms): 111 s on 8 vCPUs (AMD EPYC).", "single points in four functionals, with PBE0's charges and bond orders, in the DFT code (21 atoms): 66 s on 8 vCPUs (AMD EPYC).", "CCSD(T) in a triple-zeta basis, and MP2 in a quadruple-zeta one, in the DFT code, 2 runs (33 to 37 atoms): 48 to 54 s each on one H200.", "CCSD(T) in a triple-zeta basis, and MP2 in a quadruple-zeta one, in the DFT code (4 atoms): 3 s on 4 vCPUs (AMD EPYC).", "CCSD(T) in a triple-zeta basis, and MP2 in a quadruple-zeta one, in the DFT code, 2 runs (16 to 21 atoms): 29 to 179 s each on 16 vCPUs (AMD EPYC).", "search for the saddle point, with the learned potential OrbMol-v2 (37 atoms): 1,290 s on 4 vCPUs (AMD EPYC).", "PBE0-D3(BJ) saddle search and vibrations, in the DFT code (37 atoms): 134 s on 16 vCPUs (AMD EPYC)."]}